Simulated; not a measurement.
{"property": "the formation energy of a kink in a step, from a kinked vicinal face", "crystal": "fcc Pt", "terrace": "(111)", "step": "the B step (close-packed, with a triangular microfacet)", "kinked_faces": "(13 15 7)", "series": ["Kinks in the B step (close-packed, with a triangular microfacet) on Pt(111), by the kinks' spacing", "Kinks every 3.5 periods in the B step (close-packed, with a triangular microfacet) between the (111) terraces of fcc crystals, by the crystal"], "method": "Plane-wave PAW DFT in VASP 6.6.1, in r²SCAN+rVV10, PBEsol, RPBE and LDA, with the dataset Pt (made for PBE), a cutoff of 400 eV and 0.3 eV of first-order Methfessel–Paxton smearing, from which the energies are extrapolated to none. In rVV10, b is 11.95. PBEsol relaxed the atoms, keeping their symmetry, until no force passed 0.009 eV/Å, with rough real-space projectors and at least 9 k-points in the whole zone. Each method's energy is a single point on that structure, stretched to the method's own bulk lattice, on at least 48 k-points in PBEsol and as dense a mesh in the others. Each slab's energy includes a small correction for the truncation of its Ewald sum. The runs have no spin. There is no spin–orbit, zero-point or thermal term. No reconstruction was tried, though some real faces and edges have one.", "definitions": "At a kink a step moves sideways by one row of atoms. Its energy is that of a vicinal face with regularly kinked steps, less that of its terraces, from flat slabs, and less that of the same length of straight step, from a vicinal face with nearly the same terraces' width and thickness. It includes the kinks' interaction at this spacing. The distance between thermal kinks is an estimate for independent single kinks with no vibrational entropy: a × (1 + exp(ε/kT)/2), where a is the spacing of the edge's atoms and ε is the kink's energy. Each slab was cut from the bulk crystal with a centre of inversion, so that its two faces are alike, and no atom is held. Lengths are in Å, and atoms are listed from the outermost in. Neighbours are those within 3.32 Å as cut. An atom's move and the mean change in its distances to them are from the slab as cut. Its d centre is the mean energy of its filled d states, relative to the Fermi level.", "kink_energy_meV": {"r²SCAN+rVV10": 310, "PBEsol": 312, "RPBE": 257, "LDA": 320}, "changes_in_PBEsol's_kink_energy_in_numerical_checks": {"slabs about 12.5 Å thick in place of 18": "-37 meV (12%)", "a k-mesh about 1.25 times as coarse each way": "+9 meV (3%)"}, "trial_with_spin": "In r²SCAN+rVV10, on the relaxation's k-mesh and begun with 1 μB on each transition-metal atom, the thinner kinked slab kept no moment over 0.05 μB.", "mean_distance_between_thermal_kinks_nm": {"25 °C": {"r²SCAN+rVV10": 24000.0, "PBEsol": 26000.0, "RPBE": 3100.0, "LDA": 35000.0}, "200 °C": {"r²SCAN+rVV10": 270.0, "PBEsol": 290.0, "RPBE": 76.0, "LDA": 350.0}, "400 °C": {"r²SCAN+rVV10": 29.0, "PBEsol": 30.0, "RPBE": 12.0, "LDA": 35.0}}, "straight_step's_energy_at_this_thickness_meV_per_period": {"r²SCAN+rVV10": 332, "PBEsol": 354, "RPBE": 229, "LDA": 381}, "in_PBEsol": {"kinked_slabs": [{"kinks'_spacing_ang": 9.7, "terraces'_mean_width_ang": 8.0, "missing_neighbours_per_kink_beyond_the_straight_step's": 1.0, "fall_in_the_kink's_energy_by_relaxation_meV": -12, "face": "(13 15 7)", "atoms": {"Pt": 93}, "thickness_in_the_terrace's_layers": 8.0, "cell_ang": [[9.985, 0.0, 0.0], [1.92, 8.083, 0.0], [0.0, 0.0, 29.1]], "upper_face's_atoms_that_lack_neighbours": ["Pt at 10.44 4.93 22.89; 6 neighbours; moved by +0.07 -0.20 -0.22; bonds -3.9%; d centre -2.56 eV", "Pt at 3.09 4.32 22.74; 7 neighbours; moved by +0.02 -0.17 -0.18; bonds -2.8%; d centre -2.69 eV", "Pt at 5.73 3.71 22.56; 7 neighbours; moved by -0.04 -0.14 -0.17; bonds -2.7%; d centre -2.69 eV", "Pt at 8.45 3.17 22.44; 8 neighbours; moved by +0.00 -0.04 -0.12; bonds -1.3%; d centre -2.72 eV", "Pt at 1.15 2.48 22.31; 9 neighbours; moved by +0.00 -0.10 -0.06; bonds -1.0%; d centre -2.85 eV", "Pt at 3.86 1.85 22.15; 9 neighbours; moved by +0.02 -0.09 -0.03; bonds -0.9%; d centre -2.86 eV", "Pt at 6.56 1.25 22.01; 9 neighbours; moved by +0.04 -0.04 +0.02; bonds -0.8%; d centre -2.84 eV", "Pt at 9.22 0.65 21.83; 9 neighbours; moved by +0.00 +0.00 +0.02; bonds -0.9%; d centre -2.84 eV", "Pt at 1.95 0.05 21.66; 9 neighbours; moved by +0.03 +0.03 +0.04; bonds -1.1%; d centre -2.88 eV", "Pt at 6.58 7.50 21.49; 9 neighbours; moved by +0.05 +0.04 +0.06; bonds -1.0%; d centre -2.85 eV", "Pt at 9.24 6.84 21.42; 10 neighbours; moved by +0.02 +0.01 +0.17; bonds +0.4%; d centre -2.90 eV", "Pt at 1.98 6.28 21.20; 11 neighbours; moved by +0.06 +0.09 +0.13; bonds +0.4%; d centre -3.14 eV", "Pt at 4.66 5.65 21.01; 11 neighbours; moved by +0.05 +0.10 +0.14; bonds +0.4%; d centre -3.11 eV", "Pt at 7.32 5.00 20.80; 11 neighbours; moved by +0.03 +0.09 +0.11; bonds +0.4%; d centre -3.11 eV"]}], "straight_slab": {"terraces'_width_ang": 8.0, "face": "(221)", "atoms": {"Pt": 27}, "thickness_in_the_terrace's_layers": 8.1, "cell_ang": [[2.769, 0.0, 0.0], [0.0, 8.308, 0.0], [0.0, 0.0, 29.0]], "upper_face's_atoms_that_lack_neighbours": ["Pt at 1.38 4.93 22.81; 7 neighbours; moved by +0.00 -0.15 -0.18; bonds -2.5%; d centre -2.66 eV", "Pt at 0.00 2.70 22.30; 9 neighbours; moved by +0.00 -0.07 -0.04; bonds -1.0%; d centre -2.88 eV", "Pt at 1.38 0.51 21.74; 9 neighbours; moved by +0.00 +0.04 +0.06; bonds -1.0%; d centre -2.87 eV", "Pt at 0.00 6.57 21.18; 11 neighbours; moved by +0.00 +0.11 +0.15; bonds +0.5%; d centre -3.12 eV"]}}, "bulk_lattices_ang": {"r²SCAN+rVV10": {"a": 3.935}, "PBEsol": {"a": 3.917}, "RPBE": {"a": 3.991}, "LDA": {"a": 3.902}}, "doubts": ["Some of these results are doubtful; see the notes after them."], "notes_on_the_results": {"doubts": ["A numerical check moves PBEsol's 312 meV by 37 meV, so the values may be off by about as much."]}, "run_times": ["r²SCAN+rVV10 fit of a bulk lattice, in VASP (1 atoms): 153 s on 16 vCPUs (AMD EPYC).", "PBEsol fit of a bulk lattice, in VASP (1 atoms): 38 s on 16 vCPUs (AMD EPYC).", "RPBE fit of a bulk lattice, in VASP (1 atoms): 43 s on 16 vCPUs (AMD EPYC).", "LDA fit of a bulk lattice, in VASP (1 atoms): 37 s on 16 vCPUs (AMD EPYC).", "PBEsol relaxation of a slab, in VASP, 10 runs (4 to 27 atoms): 54 to 440 s each on 16 vCPUs (AMD EPYC, Intel Xeon).", "r²SCAN+rVV10 single point of a slab, in VASP, 9 runs (4 to 27 atoms): 139 to 1,950 s each on 16 vCPUs (AMD EPYC, Intel Xeon).", "PBEsol relaxation of a slab, in VASP, 2 runs (64 to 93 atoms): 2,301 to 6,144 s each on 32 vCPUs (AMD EPYC, Intel Xeon).", "r²SCAN+rVV10 single point of a slab, in VASP, 2 runs (64 to 93 atoms): 1,098 to 16,870 s each on 32 vCPUs (AMD EPYC).", "PBEsol single point of a slab, in VASP, 11 runs (4 to 27 atoms): 28 to 688 s each on 16 vCPUs (AMD EPYC, Intel Xeon).", "PBEsol single point of a slab, in VASP, 3 runs (64 to 93 atoms): 2,676 to 5,012 s each on 32 vCPUs (AMD EPYC).", "RPBE single point of a slab, in VASP, 9 runs (4 to 27 atoms): 38 to 848 s each on 16 vCPUs (AMD EPYC, Intel Xeon).", "RPBE single point of a slab, in VASP (93 atoms): 8,421 s on 32 vCPUs (AMD EPYC).", "LDA single point of a slab, in VASP, 9 runs (4 to 27 atoms): 36 to 594 s each on 16 vCPUs (AMD EPYC, Intel Xeon).", "LDA single point of a slab, in VASP (93 atoms): 5,567 s on 32 vCPUs (AMD EPYC)."]}